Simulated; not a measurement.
{"material": "amorphous As₂₀In₈Se₄₆Te₂₆", "nominal_atomic_percent": {"As": 20.0, "In": 8.0, "Se": 46.0, "Te": 26.0}, "how_its_cells_were_made": "A learned potential (a NEP) cooled 6 melts of about 100 atoms (starting temperature 1200 K) at 0.7 K/ps, under 0.3 GPa, and another, PET-MAD, annealed them. VASP, in r²SCAN+rVV10 without spin, then relaxed each glass's atoms and volume at 0 K. The melts were cooled under a load, which was chosen to bring six trial glasses near their measured densities. So fast a quench leaves more disorder than a real glass has, and the composition may really crystallise or unmix.", "cell": "Number 2 of 6. One cell's values scatter about the glass's.", "atoms_in_the_cell": {"As": 20, "In": 8, "Se": 46, "Te": 26}, "structure": {"method": "A learned potential's quench, last relaxed in r²SCAN+rVV10 by our DFT code.", "cubic_cell_side_angstrom": 14.629, "positions_angstrom": {"As": [[5.96, 10.63, 12.46], [5.9, 3.42, 1.4], [14.02, 13.29, 2.37], [1.0, 13.56, 11.69], [8.68, 3.46, 3.78], [13.89, 8.01, 11.95], [8.55, 12.0, 8.79], [4.65, 14.43, 6.87], [9.84, 6.94, 6.48], [14.25, 9.81, 0.33], [13.02, 1.47, 6.95], [2.28, 11.94, 1.26], [11.64, 2.02, 1.65], [7.69, 11.9, 0.37], [7.58, 13.22, 10.75], [5.51, 11.19, 5.14], [11.56, 13.28, 9.61], [11.45, 11.1, 6.8], [13.71, 6.27, 1.16], [1.69, 1.48, 6.51]], "In": [[0.13, 10.94, 9.52], [4.73, 13.89, 14.18], [4.18, 12.2, 9.81], [6.0, 7.35, 6.07], [7.33, 6.12, 9.25], [9.32, 0.76, 13.34], [4.41, 3.89, 8.04], [4.47, 2.72, 4.5]], "Se": [[1.46, 7.85, 12.9], [11.45, 0.19, 0.04], [13.89, 11.84, 11.79], [3.54, 1.52, 13.83], [12.07, 11.66, 4.52], [2.51, 9.84, 9.48], [11.68, 3.86, 0.16], [3.83, 12.02, 12.57], [9.28, 1.75, 2.17], [10.84, 4.69, 3.87], [3.11, 0.41, 4.85], [13.25, 12.4, 7.82], [7.57, 6.75, 11.9], [14.59, 8.23, 2.18], [4.31, 12.88, 1.95], [13.29, 3.59, 8.1], [7.29, 14.28, 0.07], [4.98, 8.45, 12.72], [12.47, 8.66, 13.83], [3.51, 2.7, 10.16], [9.61, 11.71, 13.67], [2.39, 3.78, 6.22], [4.81, 6.52, 8.35], [9.99, 13.69, 7.8], [11.3, 8.52, 3.23], [5.76, 14.35, 9.63], [0.91, 13.95, 0.51], [6.14, 10.35, 10.09], [1.72, 13.36, 9.39], [12.63, 8.97, 6.42], [14.46, 1.55, 5.0], [4.81, 7.16, 3.81], [7.88, 5.54, 6.35], [7.29, 5.07, 2.6], [9.08, 8.05, 8.53], [6.06, 2.64, 6.52], [14.43, 0.89, 10.98], [7.32, 3.52, 9.73], [13.25, 5.72, 11.57], [6.22, 1.55, 2.83], [6.77, 9.78, 6.66], [1.08, 11.89, 3.38], [3.68, 4.03, 2.28], [11.03, 1.89, 5.66], [10.47, 11.16, 10.08], [9.25, 0.34, 10.82]], "Te": [[1.2, 4.06, 13.26], [13.56, 8.3, 8.68], [14.01, 6.12, 5.19], [3.59, 11.94, 6.81], [2.26, 7.46, 10.52], [10.33, 13.4, 3.89], [11.02, 6.29, 1.86], [6.2, 3.29, 12.01], [11.34, 6.73, 9.96], [3.0, 8.85, 4.48], [8.48, 3.47, 13.7], [14.6, 4.61, 3.0], [8.4, 11.66, 2.94], [8.78, 9.3, 12.8], [2.34, 1.65, 1.43], [13.73, 2.16, 13.09], [9.58, 2.76, 7.64], [5.28, 8.3, 0.59], [8.12, 8.27, 0.62], [9.18, 8.81, 4.67], [6.7, 13.56, 5.51], [12.51, 11.6, 1.06], [1.69, 7.2, 6.23], [11.52, 2.47, 9.56], [1.48, 4.27, 10.57], [9.84, 5.66, 12.28]]}}, "density": {"method": "The volume that VASP's r²SCAN+rVV10 gave after the learned potential's quench.", "known_error": "It was about 4% under the measured density in 32 chalcogenide glasses and films.", "g_per_cm3": 4.97}, "thermal_conductivity": {"method": "Calculated by the harmonic theory of Allen and Feldman, in r²SCAN+rVV10 without spin, by our plane-wave PAW DFT code. That relaxed the cell's atoms again at its volume, to 0.003 eV/Å, and found its force constants by perturbation theory, at 300 eV and Γ. They were interpolated to 4×4×4 wavevectors, with the long-ranged forces of the Born charges. A mode's diffusivity sums its couplings to the others by the heat flux, and we gave that sum's delta function a Gaussian's standard deviation of 0.34 meV, which is four spacings of the lower half of the modes. The modes have Bose–Einstein statistics, and the structure is frozen at every temperature. Anharmonicity, the long free paths of sound waves, any electrons' heat and a film's interfaces are left out.", "known_error": "It usually reads low, and it failed its check on changes. For about 35 chalcogenide glasses and films at room temperature, it gave a median of about 0.75 of the measured value, and 0.6 to 1.15 for eight in ten. Most bulk selenides read about 0.7, as did Ge₂Sb₂Te₅, the best-measured film, while one laboratory's films and two Te-rich glasses mostly read high. It followed the changes among bulk Ge–Ga–Se glasses, but among like tellurides it did worse than assuming none. Other temperatures are unchecked, and many such glasses soften or crystallise below 600 K.", "cautions": ["Some of these results are doubtful; see the notes after them."], "at_300_k_w_per_m_k": 0.137, "along_x_y_and_z_at_300_k_w_per_m_k": [0.154, 0.129, 0.128], "by_temperature_w_per_m_k": {"100 K": 0.126, "150 K": 0.132, "200 K": 0.135, "250 K": 0.136, "300 K": 0.137, "400 K": 0.138, "500 K": 0.138, "600 K": 0.138}, "notes_on_the_results": {"cautions": ["In this cell, some interpolated modes away from Γ are imaginary, and are left out."]}}, "dielectric_response": {"method": "Perturbation theory in r²SCAN+rVV10 by our DFT code, on one shifted k-point, with the ions' part from the harmonic modes at Γ. One soft mode can dominate that part in a cell.", "known_error": "These weren't checked against measurements, and defect levels in a quenched cell's gap can inflate them. In 99 chalcogenide cells the electronic constant was a median 6% above that of a method in VASP, and the static one 9%. In this cell, the program warned that the k-points may be too few for this response.", "electronic_dielectric_constant": 10.9, "static_dielectric_constant": 20.3, "mean_born_charges_e": {"As": 1.85, "In": 3.14, "Se": -1.61, "Te": 0.45}}, "run_times": ["r²SCAN+rVV10 relaxation, perturbation theory with a field and Allen–Feldman sums in our DFT code (100 atoms): 1,122 s on 16 vCPUs (AMD EPYC)."]}